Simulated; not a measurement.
{"material": "amorphous Y₀.₇B₀.₃O₁.₀₉N₀.₂₇ on 4H-SiC", "family": "amorphous insulators on GaN and silicon carbide", "design": {"channel": "4H-SiC", "host": "Y", "guest": "B", "share": 0.3, "nitrogen": 0.2}, "what": "one periodic stack of amorphous Y₀.₇B₀.₃O₁.₀₉N₀.₂₇ and 4H-SiC(0001), with two interfaces", "formula": "Y31B13C120H24N14O57Si120", "method": "Quenched from the melt with the learned potential PET-MAD, and partly relaxed in r²SCAN with the channel's inner planes held. The barriers use this stack's line-up, HSE06 edges for the channel, and dielectric-dependent PBE0 edges for the vibrating glass. The channel is two mirrored halves, whose backs are capped with hydrogen and face each other across a gap.", "check_against_measurements": {"summary": "Barriers for holes were compared with 18 photoemission values from three groups, mostly of simple oxides on GaN. A change of insulator within one group's values was 0.63 eV off, against 1.03 eV for predicting no change, but among the metal oxides alone it was hardly better than predicting no change. Barriers for electrons failed the same check (1.6 eV off, no better than no change), and oxynitrides, the interface's own dipole and the other properties are unchecked.", "properties": {"barrier for holes": {"bar": "missed, with an error in a change of 0.63 eV, where 0.5 was allowed and predicting no change gives 1.03", "least_change_taken_as_resolved": "0.65 eV"}}, "failed": {"barrier for electrons": "an error in a change of 1.63 eV, against a bar of 0.50 and 1.60 for predicting no change"}}, "known_limit": "Against 12 measured cases on GaN and SiC, ten of this method's conduction edges were within about 0.8 eV, as often high as low. MgO's was about 3 eV too low, and that of an oxide of Al and Ti 1.5 eV too high. So a change in the barrier for electrons between insulators was no better than predicting none.", "caveats": ["By our own rule, a cell is partly crystallised if its cations' strongest Bragg peak is over half a perfect crystal's. Glassy ones have 0.15 to 0.4 of it, and some lie between.", "The hybrid's gaps of these glasses can miss those of real films by about 2 eV either way. Silica's is 9.9 eV against a measured 8.9 (Afanas'ev and Stesmans, 2000), and MgO's barriers on GaN are 2.3 eV for holes and 0.1 for electrons, against a measured 1.2 and 2.8 (Supardan and colleagues, 2019)."], "quench_ps": 13.8, "partly_crystallised": false, "strongest_bragg_peak_of_the_cations": 0.199, "barriers_ev": {"electrons": 0.701, "holes": 1.282}, "r2scan_gap_at_one_k_point_ev": 3.007, "largest_force_left_ev_angstrom": 0.06, "structure_from_learned_potential": {"lattice_angstrom": [[9.228, 5.328, 0.0], [-9.228, 5.328, 0.0], [0.0, 0.0, 45.369]], "sites_fractional": [["Si", 0.9996, 0.4998, 0.6047], ["Si", 0.1672, 0.8365, 0.6062], ["Si", 0.9982, 0.0061, 0.6038], ["Si", 0.164, 0.3293, 0.6031], ["Si", 0.3324, 0.666, 0.6056], ["Si", 0.3415, 0.176, 0.6042], ["Si", 0.5021, 0.5063, 0.6053], ["Si", 0.6732, 0.84, 0.6017], ["Si", 0.5031, 0.9995, 0.6048], ["Si", 0.6639, 0.338, 0.6056], ["Si", 0.8335, 0.6712, 0.6056], ["Si", 0.8318, 0.1669, 0.6006], ["C", 0.1668, 0.6679, 0.5915], ["C", 0.3362, 0.0028, 0.5914], ["C", 0.1686, 0.1667, 0.5903], ["C", 0.3311, 0.4994, 0.5914], ["C", 0.5001, 0.8318, 0.5907], ["C", 0.5035, 0.3414, 0.5897], ["C", 0.6681, 0.6702, 0.5904], ["C", 0.8354, 0.0037, 0.5876], ["C", 0.6654, 0.1701, 0.5905], ["C", 0.8338, 0.5027, 0.5917], ["C", 0.0003, 0.8377, 0.5915], ["C", 0.0003, 0.3345, 0.5898], ["Si", 0.1667, 0.667, 0.5492], ["Si", 0.3337, 0.0004, 0.5493], ["Si", 0.1671, 0.1662, 0.5485], ["Si", 0.333, 0.4998, 0.549], ["Si", 0.4993, 0.8327, 0.5487], ["Si", 0.5009, 0.335, 0.5486], ["Si", 0.6669, 0.6667, 0.5486], ["Si", 0.8339, 0.0002, 0.5471], ["Si", 0.6655, 0.1674, 0.5486], ["Si", 0.8332, 0.5006, 0.5493], ["Si", 0.0001, 0.8341, 0.5492], ["Si", 0.0004, 0.334, 0.5481], ["C", 0.1667, 0.5, 0.5348], ["C", 0.3333, 0.8333, 0.5348], ["C", 0.1667, 1.0, 0.5348], ["C", 0.3333, 0.3333, 0.5348], ["C", 0.5, 0.6667, 0.5348], ["C", 0.5, 0.1667, 0.5348], ["C", 0.6667, 0.5, 0.5348], ["C", 0.8333, 0.8333, 0.5348], ["C", 0.6667, 1.0, 0.5348], ["C", 0.8333, 0.3333, 0.5348], ["C", 0.0, 0.6667, 0.5348], ["C", 0.0, 0.1667, 0.5348], ["Si", 0.1667, 0.5, 0.493], ["Si", 0.3333, 0.8333, 0.493], ["Si", 0.1667, 1.0, 0.493], ["Si", 0.3333, 0.3333, 0.493], ["Si", 0.5, 0.6667, 0.493], ["Si", 0.5, 0.1667, 0.493], ["Si", 0.6667, 0.5, 0.493], ["Si", 0.8333, 0.8333, 0.493], ["Si", 0.6667, 1.0, 0.493], ["Si", 0.8333, 0.3333, 0.493], ["Si", 0.0, 0.6667, 0.493], ["Si", 0.0, 0.1667, 0.493], ["C", 0.1667, 0.6667, 0.4791], ["C", 0.3333, 0.0, 0.4791], ["C", 0.1667, 0.1667, 0.4791], ["C", 0.3333, 0.5, 0.4791], ["C", 0.5, 0.8333, 0.4791], ["C", 0.5, 0.3333, 0.4791], ["C", 0.6667, 0.6667, 0.4791], ["C", 0.8333, 0.0, 0.4791], ["C", 0.6667, 0.1667, 0.4791], ["C", 0.8333, 0.5, 0.4791], ["C", 0.0, 0.8333, 0.4791], ["C", 0.0, 0.3333, 0.4791], ["Si", 0.1667, 0.6667, 0.4375], ["Si", 0.3333, 0.0, 0.4375], ["Si", 0.1667, 0.1667, 0.4375], ["Si", 0.3333, 0.5, 0.4375], ["Si", 0.5, 0.8333, 0.4375], ["Si", 0.5, 0.3333, 0.4375], ["Si", 0.6667, 0.6667, 0.4375], ["Si", 0.8333, 0.0, 0.4375], ["Si", 0.6667, 0.1667, 0.4375], ["Si", 0.8333, 0.5, 0.4375], ["Si", 0.0, 0.8333, 0.4375], ["Si", 0.0, 0.3333, 0.4375], ["C", 1.0, 0.5, 0.4238], ["C", 0.1667, 0.8333, 0.4238], ["C", 0.0, 0.0, 0.4238], ["C", 0.1667, 0.3333, 0.4238], ["C", 0.3333, 0.6667, 0.4238], ["C", 0.3333, 0.1667, 0.4238], ["C", 0.5, 0.5, 0.4238], ["C", 0.6667, 0.8333, 0.4238], ["C", 0.5, 1.0, 0.4238], ["C", 0.6667, 0.3333, 0.4238], ["C", 0.8333, 0.6667, 0.4238], ["C", 0.8333, 0.1667, 0.4238], ["Si", 1.0, 0.5, 0.382], ["Si", 0.1667, 0.8333, 0.382], ["Si", 0.0, 0.0, 0.382], ["Si", 0.1667, 0.3333, 0.382], ["Si", 0.3333, 0.6667, 0.382], ["Si", 0.3333, 0.1667, 0.382], ["Si", 0.5, 0.5, 0.382], ["Si", 0.6667, 0.8333, 0.382], ["Si", 0.5, 1.0, 0.382], ["Si", 0.6667, 0.3333, 0.382], ["Si", 0.8333, 0.6667, 0.382], ["Si", 0.8333, 0.1667, 0.382], ["C", 0.1667, 0.6667, 0.3681], ["C", 0.3333, 0.0, 0.3681], ["C", 0.1667, 0.1667, 0.3681], ["C", 0.3333, 0.5, 0.3681], ["C", 0.5, 0.8333, 0.3681], ["C", 0.5, 0.3333, 0.3681], ["C", 0.6667, 0.6667, 0.3681], ["C", 0.8333, 0.0, 0.3681], ["C", 0.6667, 0.1667, 0.3681], ["C", 0.8333, 0.5, 0.3681], ["C", 0.0, 0.8333, 0.3681], ["C", 0.0, 0.3333, 0.3681], ["H", 0.1667, 0.6667, 0.3446], ["H", 0.3333, 0.0, 0.3446], ["H", 0.1667, 0.1667, 0.3446], ["H", 0.3333, 0.5, 0.3446], ["H", 0.5, 0.8333, 0.3446], ["H", 0.5, 0.3333, 0.3446], ["H", 0.6667, 0.6667, 0.3446], ["H", 0.8333, 0.0, 0.3446], ["H", 0.6667, 0.1667, 0.3446], ["H", 0.8333, 0.5, 0.3446], ["H", 0.0, 0.8333, 0.3446], ["H", 0.0, 0.3333, 0.3446], ["Si", 0.9986, 0.4988, 0.9991], ["Si", 0.1613, 0.8379, 0.9975], ["Si", 0.0094, 0.0161, 0.9992], ["Si", 0.1693, 0.3384, 0.0031], ["Si", 0.3297, 0.6721, 0.9992], ["Si", 0.3339, 0.1716, 0.0026], ["Si", 0.5019, 0.5023, 0.9993], ["Si", 0.6715, 0.8363, 0.9995], ["Si", 0.4935, 0.9971, 0.9982], ["Si", 0.6661, 0.332, 0.9991], ["Si", 0.8305, 0.665, 0.0003], ["Si", 0.8291, 0.1662, 0.9997], ["C", 0.1628, 0.6707, 0.013], ["C", 0.3297, 0.0005, 0.0131], ["C", 0.1701, 0.1731, 0.0163], ["C", 0.336, 0.5068, 0.0135], ["C", 0.5021, 0.8353, 0.0129], ["C", 0.5028, 0.3371, 0.0139], ["C", 0.6661, 0.6684, 0.0136], ["C", 0.8357, 0.0032, 0.0132], ["C", 0.6619, 0.1646, 0.0131], ["C", 0.8322, 0.4991, 0.0134], ["C", 0.9975, 0.8384, 0.0123], ["C", 0.9982, 0.333, 0.0138], ["Si", 0.1658, 0.6678, 0.0549], ["Si", 0.3325, 0.9993, 0.0552], ["Si", 0.1667, 0.1671, 0.0567], ["Si", 0.3344, 0.5018, 0.0555], ["Si", 0.5008, 0.8339, 0.055], ["Si", 0.501, 0.3343, 0.0556], ["Si", 0.6663, 0.6671, 0.0554], ["Si", 0.8337, 0.0004, 0.0552], ["Si", 0.6654, 0.166, 0.055], ["Si", 0.8332, 0.4997, 0.0552], ["Si", 0.9998, 0.8343, 0.0548], ["Si", 0.9993, 0.3332, 0.0556], ["C", 0.1667, 0.5, 0.0693], ["C", 0.3333, 0.8333, 0.0693], ["C", 0.1667, 1.0, 0.0693], ["C", 0.3333, 0.3333, 0.0693], ["C", 0.5, 0.6667, 0.0693], ["C", 0.5, 0.1667, 0.0693], ["C", 0.6667, 0.5, 0.0693], ["C", 0.8333, 0.8333, 0.0693], ["C", 0.6667, 1.0, 0.0693], ["C", 0.8333, 0.3333, 0.0693], ["C", 0.0, 0.6667, 0.0693], ["C", 0.0, 0.1667, 0.0693], ["Si", 0.1667, 0.5, 0.111], ["Si", 0.3333, 0.8333, 0.111], ["Si", 0.1667, 1.0, 0.111], ["Si", 0.3333, 0.3333, 0.111], ["Si", 0.5, 0.6667, 0.111], ["Si", 0.5, 0.1667, 0.111], ["Si", 0.6667, 0.5, 0.111], ["Si", 0.8333, 0.8333, 0.111], ["Si", 0.6667, 1.0, 0.111], ["Si", 0.8333, 0.3333, 0.111], ["Si", 0.0, 0.6667, 0.111], ["Si", 0.0, 0.1667, 0.111], ["C", 0.1667, 0.6667, 0.1249], ["C", 0.3333, 0.0, 0.1249], ["C", 0.1667, 0.1667, 0.1249], ["C", 0.3333, 0.5, 0.1249], ["C", 0.5, 0.8333, 0.1249], ["C", 0.5, 0.3333, 0.1249], ["C", 0.6667, 0.6667, 0.1249], ["C", 0.8333, 0.0, 0.1249], ["C", 0.6667, 0.1667, 0.1249], ["C", 0.8333, 0.5, 0.1249], ["C", 0.0, 0.8333, 0.1249], ["C", 0.0, 0.3333, 0.1249], ["Si", 0.1667, 0.6667, 0.1665], ["Si", 0.3333, 0.0, 0.1665], ["Si", 0.1667, 0.1667, 0.1665], ["Si", 0.3333, 0.5, 0.1665], ["Si", 0.5, 0.8333, 0.1665], ["Si", 0.5, 0.3333, 0.1665], ["Si", 0.6667, 0.6667, 0.1665], ["Si", 0.8333, 0.0, 0.1665], ["Si", 0.6667, 0.1667, 0.1665], ["Si", 0.8333, 0.5, 0.1665], ["Si", 0.0, 0.8333, 0.1665], ["Si", 0.0, 0.3333, 0.1665], ["C", 1.0, 0.5, 0.1802], ["C", 0.1667, 0.8333, 0.1802], ["C", 0.0, 0.0, 0.1802], ["C", 0.1667, 0.3333, 0.1802], ["C", 0.3333, 0.6667, 0.1802], ["C", 0.3333, 0.1667, 0.1802], ["C", 0.5, 0.5, 0.1802], ["C", 0.6667, 0.8333, 0.1802], ["C", 0.5, 1.0, 0.1802], ["C", 0.6667, 0.3333, 0.1802], ["C", 0.8333, 0.6667, 0.1802], ["C", 0.8333, 0.1667, 0.1802], ["Si", 1.0, 0.5, 0.222], ["Si", 0.1667, 0.8333, 0.222], ["Si", 0.0, 0.0, 0.222], ["Si", 0.1667, 0.3333, 0.222], ["Si", 0.3333, 0.6667, 0.222], ["Si", 0.3333, 0.1667, 0.222], ["Si", 0.5, 0.5, 0.222], ["Si", 0.6667, 0.8333, 0.222], ["Si", 0.5, 1.0, 0.222], ["Si", 0.6667, 0.3333, 0.222], ["Si", 0.8333, 0.6667, 0.222], ["Si", 0.8333, 0.1667, 0.222], ["C", 0.1667, 0.6667, 0.2359], ["C", 0.3333, 0.0, 0.2359], ["C", 0.1667, 0.1667, 0.2359], ["C", 0.3333, 0.5, 0.2359], ["C", 0.5, 0.8333, 0.2359], ["C", 0.5, 0.3333, 0.2359], ["C", 0.6667, 0.6667, 0.2359], ["C", 0.8333, 0.0, 0.2359], ["C", 0.6667, 0.1667, 0.2359], ["C", 0.8333, 0.5, 0.2359], ["C", 0.0, 0.8333, 0.2359], ["C", 0.0, 0.3333, 0.2359], ["H", 0.1667, 0.6667, 0.2595], ["H", 0.3333, 0.0, 0.2595], ["H", 0.1667, 0.1667, 0.2595], ["H", 0.3333, 0.5, 0.2595], ["H", 0.5, 0.8333, 0.2595], ["H", 0.5, 0.3333, 0.2595], ["H", 0.6667, 0.6667, 0.2595], ["H", 0.8333, 0.0, 0.2595], ["H", 0.6667, 0.1667, 0.2595], ["H", 0.8333, 0.5, 0.2595], ["H", 0.0, 0.8333, 0.2595], ["H", 0.0, 0.3333, 0.2595], ["N", 0.329, 0.687, 0.9614], ["Y", 0.5249, 0.81, 0.6717], ["Y", 0.8206, 0.3095, 0.6693], ["N", 0.5673, 0.5791, 0.8997], ["O", 0.8537, 0.7031, 0.8274], ["Y", 0.1906, 0.3448, 0.7851], ["O", 0.0014, 0.3377, 0.8147], ["N", 0.0922, 0.8666, 0.7584], ["O", 0.786, 0.9557, 0.9162], ["O", 0.6005, 0.4006, 0.8292], ["Y", 0.8173, 0.2009, 0.7523], ["O", 0.5661, 0.0369, 0.757], ["Y", 0.1833, 0.6206, 0.8115], ["O", 0.7505, 0.3598, 0.7758], ["O", 0.319, 0.1838, 0.9664], ["O", 0.8135, 0.8355, 0.6983], ["N", 0.5189, 0.8188, 0.925], ["O", 0.506, 0.5228, 0.6411], ["Y", 0.763, 0.0251, 0.8663], ["N", 0.5964, 0.7744, 0.8592], ["N", 0.4447, 0.0765, 0.8178], ["O", 0.8187, 0.6549, 0.9643], ["O", 0.121, 0.1806, 0.6847], ["O", 0.7854, 0.0974, 0.8061], ["N", 0.0576, 0.4016, 0.7518], ["Y", 0.1401, 0.0932, 0.7339], ["O", 0.5202, 0.2373, 0.9077], ["Y", 0.5115, 0.2567, 0.7825], ["O", 0.701, 0.8428, 0.9622], ["Y", 0.1505, 0.648, 0.6732], ["B", 0.5908, 0.6818, 0.8802], ["Y", 0.002, 0.91, 0.8017], ["B", 0.3231, 0.9441, 0.8259], ["O", 0.9995, 0.4885, 0.9635], ["N", 0.3639, 0.2055, 0.6413], ["O", 0.3528, 0.8265, 0.8325], ["O", 0.9963, 0.4811, 0.6409], ["O", 0.145, 0.8441, 0.9606], ["B", 0.857, 0.2327, 0.8205], ["O", 0.1485, 0.3029, 0.6402], ["O", 0.3668, 0.8427, 0.6953], ["O", 0.8291, 0.6818, 0.6414], ["Y", 0.8777, 0.525, 0.7386], ["O", 0.2965, 0.5087, 0.8236], ["B", 0.8285, 0.9677, 0.7044], ["Y", 0.5311, 0.5762, 0.8213], ["O", 0.8258, 0.1469, 0.6371], ["O", 0.8192, 0.1609, 0.9638], ["O", 0.504, 0.6225, 0.6967], ["O", 0.2293, 0.2435, 0.9249], ["Y", 0.5479, 0.9277, 0.7967], ["O", 0.3613, 0.1529, 0.7467], ["O", 0.2373, 0.8525, 0.8987], ["Y", 0.3501, 0.0154, 0.6663], ["Y", 0.0145, 0.7777, 0.8663], ["Y", 0.6725, 0.4873, 0.9307], ["O", 0.1864, 0.3335, 0.9665], ["O", 0.1778, 0.9038, 0.8284], ["Y", 0.3677, 0.5289, 0.9309], ["Y", 0.9195, 0.8503, 0.937], ["O", 0.7835, 0.0268, 0.6808], ["O", 0.1902, 0.9664, 0.7009], ["B", 0.153, 0.4226, 0.7282], ["O", 0.9134, 0.6642, 0.9093], ["N", 0.1662, 0.8363, 0.6436], ["N", 0.0484, 0.0619, 0.9615], ["O", 0.6887, 0.548, 0.7312], ["O", 0.705, 0.8774, 0.6378], ["O", 0.867, 0.2872, 0.9062], ["O", 0.034, 0.5868, 0.8489], ["O", 0.493, 0.3403, 0.684], ["Y", 0.9972, 0.8475, 0.6725], ["O", 0.5625, 0.7302, 0.7844], ["B", 0.0853, 0.1693, 0.6562], ["Y", 0.0192, 0.3916, 0.8688], ["O", 0.0895, 0.1197, 0.781], ["B", 0.8229, 0.0169, 0.6496], ["B", 0.1184, 0.7635, 0.7711], ["O", 0.7938, 0.3137, 0.7147], ["Y", 0.5666, 0.2137, 0.8578], ["N", 0.7914, 0.2624, 0.845], ["B", 0.0281, 0.051, 0.876], ["Y", 0.3984, 0.8013, 0.8808], ["Y", 0.1093, 0.6548, 0.9316], ["B", 0.6636, 0.8721, 0.934], ["O", 0.2076, 0.5521, 0.9011], ["O", 0.5102, 0.5012, 0.9629], ["O", 0.2686, 0.3894, 0.7327], ["Y", 0.3384, 0.9449, 0.7376], ["O", 0.334, 0.6614, 0.6425], ["Y", 0.9915, 0.2131, 0.9317], ["N", 0.4745, 0.9738, 0.9602], ["O", 0.1547, 0.4739, 0.6995], ["O", 0.5114, 0.987, 0.6408], ["Y", 0.5164, 0.5781, 0.7457], ["B", 0.5026, 0.2999, 0.6552], ["Y", 0.6539, 0.1523, 0.9302], ["O", 0.8797, 0.045, 0.7295], ["O", 0.6625, 0.3239, 0.9627], ["Y", 0.8313, 0.4922, 0.8176], ["O", 0.4392, 0.4229, 0.7828], ["N", 0.6481, 0.3387, 0.6444], ["Y", 0.297, 0.06, 0.9234], ["N", 0.9761, 0.0303, 0.6427], ["O", 0.0735, 0.9858, 0.8968], ["O", 0.0084, 0.6313, 0.7833], ["O", 0.9422, 0.6222, 0.6924], ["O", 0.9633, 0.9732, 0.8512], ["B", 0.4366, 0.8283, 0.9501], ["Y", 0.3227, 0.4121, 0.6778], ["Y", 0.6829, 0.5687, 0.6812], ["O", 0.0136, 0.1712, 0.8812], ["O", 0.5744, 0.0309, 0.882], ["O", 0.2609, 0.778, 0.7734], ["B", 0.2005, 0.2035, 0.9552]]}, "structure_after_r2scan": {"lattice_angstrom": [[9.228, 5.328, 0.0], [-9.228, 5.328, 0.0], [0.0, 0.0, 45.369]], "sites_fractional": [["Si", 0.0005, 0.4981, 0.6044], ["Si", 0.1678, 0.834, 0.6061], ["Si", 0.9975, 0.0032, 0.6035], ["Si", 0.1639, 0.3269, 0.6035], ["Si", 0.3322, 0.6636, 0.6053], ["Si", 0.3417, 0.1733, 0.6045], ["Si", 0.5019, 0.5043, 0.6055], ["Si", 0.673, 0.8378, 0.6014], ["Si", 0.5033, 0.9972, 0.6049], ["Si", 0.6644, 0.3357, 0.6055], ["Si", 0.833, 0.6682, 0.6053], ["Si", 0.8318, 0.1647, 0.601], ["C", 0.1671, 0.6662, 0.5912], ["C", 0.3365, 0.0009, 0.5914], ["C", 0.1687, 0.1648, 0.5904], ["C", 0.3309, 0.497, 0.5915], ["C", 0.5002, 0.83, 0.5906], ["C", 0.5033, 0.3395, 0.5898], ["C", 0.6678, 0.6681, 0.5903], ["C", 0.835, 0.0021, 0.5875], ["C", 0.6659, 0.1681, 0.5906], ["C", 0.8342, 0.5008, 0.5915], ["C", 0.0002, 0.8352, 0.5915], ["C", 0.0004, 0.3321, 0.59], ["Si", 0.1668, 0.6667, 0.5492], ["Si", 0.3339, 0.0001, 0.5493], ["Si", 0.1672, 0.1659, 0.5486], ["Si", 0.3328, 0.4992, 0.5491], ["Si", 0.4993, 0.8323, 0.5487], ["Si", 0.5009, 0.3348, 0.5487], ["Si", 0.6667, 0.6663, 0.5487], ["Si", 0.8338, 0.0001, 0.5472], ["Si", 0.6657, 0.1671, 0.5487], ["Si", 0.8331, 0.5001, 0.5493], ["Si", 0.0001, 0.8338, 0.5492], ["Si", 0.0003, 0.3334, 0.5483], ["C", 0.1667, 0.5, 0.5348], ["C", 0.3333, 0.8333, 0.5348], ["C", 0.1667, 1.0, 0.5348], ["C", 0.3333, 0.3333, 0.5348], ["C", 0.5, 0.6667, 0.5348], ["C", 0.5, 0.1667, 0.5348], ["C", 0.6667, 0.5, 0.5348], ["C", 0.8333, 0.8333, 0.5348], ["C", 0.6667, 1.0, 0.5348], ["C", 0.8333, 0.3333, 0.5348], ["C", 0.0, 0.6667, 0.5348], ["C", 0.0, 0.1667, 0.5348], ["Si", 0.1667, 0.5, 0.493], ["Si", 0.3333, 0.8333, 0.493], ["Si", 0.1667, 1.0, 0.493], ["Si", 0.3333, 0.3333, 0.493], ["Si", 0.5, 0.6667, 0.493], ["Si", 0.5, 0.1667, 0.493], ["Si", 0.6667, 0.5, 0.493], ["Si", 0.8333, 0.8333, 0.493], ["Si", 0.6667, 1.0, 0.493], ["Si", 0.8333, 0.3333, 0.493], ["Si", 0.0, 0.6667, 0.493], ["Si", 0.0, 0.1667, 0.493], ["C", 0.1667, 0.6667, 0.4791], ["C", 0.3333, 0.0, 0.4791], ["C", 0.1667, 0.1667, 0.4791], ["C", 0.3333, 0.5, 0.4791], ["C", 0.5, 0.8333, 0.4791], ["C", 0.5, 0.3333, 0.4791], ["C", 0.6667, 0.6667, 0.4791], ["C", 0.8333, 0.0, 0.4791], ["C", 0.6667, 0.1667, 0.4791], ["C", 0.8333, 0.5, 0.4791], ["C", 0.0, 0.8333, 0.4791], ["C", 0.0, 0.3333, 0.4791], ["Si", 0.1667, 0.6667, 0.4375], ["Si", 0.3333, 0.0, 0.4375], ["Si", 0.1667, 0.1667, 0.4375], ["Si", 0.3333, 0.5, 0.4375], ["Si", 0.5, 0.8333, 0.4375], ["Si", 0.5, 0.3333, 0.4375], ["Si", 0.6667, 0.6667, 0.4375], ["Si", 0.8333, 0.0, 0.4375], ["Si", 0.6667, 0.1667, 0.4375], ["Si", 0.8333, 0.5, 0.4375], ["Si", 0.0, 0.8333, 0.4375], ["Si", 0.0, 0.3333, 0.4375], ["C", 1.0, 0.5, 0.4238], ["C", 0.1667, 0.8333, 0.4238], ["C", 0.0, 0.0, 0.4238], ["C", 0.1667, 0.3333, 0.4238], ["C", 0.3333, 0.6667, 0.4238], ["C", 0.3333, 0.1667, 0.4238], ["C", 0.5, 0.5, 0.4238], ["C", 0.6667, 0.8333, 0.4238], ["C", 0.5, 1.0, 0.4238], ["C", 0.6667, 0.3333, 0.4238], ["C", 0.8333, 0.6667, 0.4238], ["C", 0.8333, 0.1667, 0.4238], ["Si", 1.0, 0.5, 0.382], ["Si", 0.1667, 0.8333, 0.382], ["Si", 0.0, 0.0, 0.382], ["Si", 0.1667, 0.3333, 0.382], ["Si", 0.3333, 0.6667, 0.382], ["Si", 0.3333, 0.1667, 0.382], ["Si", 0.5, 0.5, 0.382], ["Si", 0.6667, 0.8333, 0.382], ["Si", 0.5, 1.0, 0.382], ["Si", 0.6667, 0.3333, 0.382], ["Si", 0.8333, 0.6667, 0.382], ["Si", 0.8333, 0.1667, 0.382], ["C", 0.1667, 0.6667, 0.3681], ["C", 0.3333, 0.0, 0.3681], ["C", 0.1667, 0.1667, 0.3681], ["C", 0.3333, 0.5, 0.3681], ["C", 0.5, 0.8333, 0.3681], ["C", 0.5, 0.3333, 0.3681], ["C", 0.6667, 0.6667, 0.3681], ["C", 0.8333, 0.0, 0.3681], ["C", 0.6667, 0.1667, 0.3681], ["C", 0.8333, 0.5, 0.3681], ["C", 0.0, 0.8333, 0.3681], ["C", 0.0, 0.3333, 0.3681], ["H", 0.1667, 0.6667, 0.3446], ["H", 0.3333, 0.0, 0.3446], ["H", 0.1667, 0.1667, 0.3446], ["H", 0.3333, 0.5, 0.3446], ["H", 0.5, 0.8333, 0.3446], ["H", 0.5, 0.3333, 0.3446], ["H", 0.6667, 0.6667, 0.3446], ["H", 0.8333, 0.0, 0.3446], ["H", 0.6667, 0.1667, 0.3446], ["H", 0.8333, 0.5, 0.3446], ["H", 0.0, 0.8333, 0.3446], ["H", 0.0, 0.3333, 0.3446], ["Si", 0.9977, 0.4958, 0.9993], ["Si", 0.1605, 0.8337, 0.9976], ["Si", 0.0078, 0.0113, 0.9995], ["Si", 0.1677, 0.3343, 0.0029], ["Si", 0.3307, 0.6687, 0.9985], ["Si", 0.3331, 0.1682, 0.0029], ["Si", 0.5015, 0.4985, 0.9995], ["Si", 0.6715, 0.8332, 0.9995], ["Si", 0.4914, 0.9942, 0.9985], ["Si", 0.6651, 0.3275, 0.9991], ["Si", 0.8287, 0.6603, 0.0006], ["Si", 0.8284, 0.1626, 0.9997], ["C", 0.1637, 0.6678, 0.0127], ["C", 0.3283, 0.9977, 0.0134], ["C", 0.169, 0.17, 0.0163], ["C", 0.3348, 0.5031, 0.0132], ["C", 0.5017, 0.8325, 0.0127], ["C", 0.502, 0.3334, 0.014], ["C", 0.6654, 0.6655, 0.0138], ["C", 0.835, 0.0003, 0.0134], ["C", 0.6616, 0.1613, 0.0132], ["C", 0.8313, 0.4956, 0.0136], ["C", 0.9964, 0.8342, 0.0123], ["C", 0.9974, 0.3301, 0.0137], ["Si", 0.166, 0.6673, 0.0547], ["Si", 0.3322, 0.9988, 0.0553], ["Si", 0.1665, 0.1667, 0.0567], ["Si", 0.3342, 0.5013, 0.0553], ["Si", 0.5007, 0.8333, 0.0548], ["Si", 0.5009, 0.3337, 0.0556], ["Si", 0.6661, 0.6665, 0.0554], ["Si", 0.8336, 0.9999, 0.0552], ["Si", 0.6654, 0.1654, 0.055], ["Si", 0.8329, 0.4989, 0.0552], ["Si", 0.9994, 0.8336, 0.0548], ["Si", 0.9991, 0.3326, 0.0555], ["C", 0.1667, 0.5, 0.0693], ["C", 0.3333, 0.8333, 0.0693], ["C", 0.1667, 1.0, 0.0693], ["C", 0.3333, 0.3333, 0.0693], ["C", 0.5, 0.6667, 0.0693], ["C", 0.5, 0.1667, 0.0693], ["C", 0.6667, 0.5, 0.0693], ["C", 0.8333, 0.8333, 0.0693], ["C", 0.6667, 1.0, 0.0693], ["C", 0.8333, 0.3333, 0.0693], ["C", 0.0, 0.6667, 0.0693], ["C", 0.0, 0.1667, 0.0693], ["Si", 0.1667, 0.5, 0.111], ["Si", 0.3333, 0.8333, 0.111], ["Si", 0.1667, 1.0, 0.111], ["Si", 0.3333, 0.3333, 0.111], ["Si", 0.5, 0.6667, 0.111], ["Si", 0.5, 0.1667, 0.111], ["Si", 0.6667, 0.5, 0.111], ["Si", 0.8333, 0.8333, 0.111], ["Si", 0.6667, 1.0, 0.111], ["Si", 0.8333, 0.3333, 0.111], ["Si", 0.0, 0.6667, 0.111], ["Si", 0.0, 0.1667, 0.111], ["C", 0.1667, 0.6667, 0.1249], ["C", 0.3333, 0.0, 0.1249], ["C", 0.1667, 0.1667, 0.1249], ["C", 0.3333, 0.5, 0.1249], ["C", 0.5, 0.8333, 0.1249], ["C", 0.5, 0.3333, 0.1249], ["C", 0.6667, 0.6667, 0.1249], ["C", 0.8333, 0.0, 0.1249], ["C", 0.6667, 0.1667, 0.1249], ["C", 0.8333, 0.5, 0.1249], ["C", 0.0, 0.8333, 0.1249], ["C", 0.0, 0.3333, 0.1249], ["Si", 0.1667, 0.6667, 0.1665], ["Si", 0.3333, 0.0, 0.1665], ["Si", 0.1667, 0.1667, 0.1665], ["Si", 0.3333, 0.5, 0.1665], ["Si", 0.5, 0.8333, 0.1665], ["Si", 0.5, 0.3333, 0.1665], ["Si", 0.6667, 0.6667, 0.1665], ["Si", 0.8333, 0.0, 0.1665], ["Si", 0.6667, 0.1667, 0.1665], ["Si", 0.8333, 0.5, 0.1665], ["Si", 0.0, 0.8333, 0.1665], ["Si", 0.0, 0.3333, 0.1665], ["C", 1.0, 0.5, 0.1802], ["C", 0.1667, 0.8333, 0.1802], ["C", 0.0, 0.0, 0.1802], ["C", 0.1667, 0.3333, 0.1802], ["C", 0.3333, 0.6667, 0.1802], ["C", 0.3333, 0.1667, 0.1802], ["C", 0.5, 0.5, 0.1802], ["C", 0.6667, 0.8333, 0.1802], ["C", 0.5, 1.0, 0.1802], ["C", 0.6667, 0.3333, 0.1802], ["C", 0.8333, 0.6667, 0.1802], ["C", 0.8333, 0.1667, 0.1802], ["Si", 1.0, 0.5, 0.222], ["Si", 0.1667, 0.8333, 0.222], ["Si", 0.0, 0.0, 0.222], ["Si", 0.1667, 0.3333, 0.222], ["Si", 0.3333, 0.6667, 0.222], ["Si", 0.3333, 0.1667, 0.222], ["Si", 0.5, 0.5, 0.222], ["Si", 0.6667, 0.8333, 0.222], ["Si", 0.5, 1.0, 0.222], ["Si", 0.6667, 0.3333, 0.222], ["Si", 0.8333, 0.6667, 0.222], ["Si", 0.8333, 0.1667, 0.222], ["C", 0.1667, 0.6667, 0.2359], ["C", 0.3333, 0.0, 0.2359], ["C", 0.1667, 0.1667, 0.2359], ["C", 0.3333, 0.5, 0.2359], ["C", 0.5, 0.8333, 0.2359], ["C", 0.5, 0.3333, 0.2359], ["C", 0.6667, 0.6667, 0.2359], ["C", 0.8333, 0.0, 0.2359], ["C", 0.6667, 0.1667, 0.2359], ["C", 0.8333, 0.5, 0.2359], ["C", 0.0, 0.8333, 0.2359], ["C", 0.0, 0.3333, 0.2359], ["H", 0.1667, 0.6667, 0.2595], ["H", 0.3333, 0.0, 0.2595], ["H", 0.1667, 0.1667, 0.2595], ["H", 0.3333, 0.5, 0.2595], ["H", 0.5, 0.8333, 0.2595], ["H", 0.5, 0.3333, 0.2595], ["H", 0.6667, 0.6667, 0.2595], ["H", 0.8333, 0.0, 0.2595], ["H", 0.6667, 0.1667, 0.2595], ["H", 0.8333, 0.5, 0.2595], ["H", 0.0, 0.8333, 0.2595], ["H", 0.0, 0.3333, 0.2595], ["N", 0.3358, 0.6821, 0.9604], ["Y", 0.5246, 0.7989, 0.6709], ["Y", 0.8255, 0.3132, 0.669], ["N", 0.558, 0.5582, 0.9011], ["O", 0.8541, 0.6863, 0.8273], ["Y", 0.1905, 0.3264, 0.785], ["O", 0.0003, 0.3111, 0.815], ["N", 0.0946, 0.8498, 0.7584], ["O", 0.7948, 0.9409, 0.9157], ["O", 0.6003, 0.3842, 0.8281], ["Y", 0.8204, 0.1913, 0.7517], ["O", 0.5687, 0.0285, 0.7583], ["Y", 0.1864, 0.6058, 0.8118], ["O", 0.7534, 0.3468, 0.7752], ["O", 0.3175, 0.1767, 0.9667], ["O", 0.814, 0.8251, 0.6978], ["N", 0.5333, 0.8371, 0.9254], ["O", 0.5057, 0.5202, 0.6414], ["Y", 0.7648, 0.0012, 0.8646], ["N", 0.5954, 0.7516, 0.8595], ["N", 0.4422, 0.0603, 0.8173], ["O", 0.8174, 0.6468, 0.9645], ["O", 0.1226, 0.1682, 0.6847], ["O", 0.7795, 0.0689, 0.8113], ["N", 0.0591, 0.3855, 0.7519], ["Y", 0.1369, 0.073, 0.7339], ["O", 0.515, 0.2126, 0.9071], ["Y", 0.5131, 0.2402, 0.7818], ["O", 0.7048, 0.8372, 0.9625], ["Y", 0.1536, 0.6423, 0.6732], ["B", 0.5852, 0.6585, 0.8808], ["Y", 0.0044, 0.8923, 0.8017], ["B", 0.3237, 0.9272, 0.8259], ["O", 0.9981, 0.4852, 0.9637], ["N", 0.3654, 0.2004, 0.6417], ["O", 0.3552, 0.8113, 0.8326], ["O", 0.9998, 0.4809, 0.6405], ["O", 0.1435, 0.8362, 0.9605], ["B", 0.8551, 0.2142, 0.822], ["O", 0.1491, 0.2974, 0.6407], ["O", 0.3714, 0.8358, 0.6953], ["O", 0.8285, 0.6767, 0.6411], ["Y", 0.8779, 0.5138, 0.7384], ["O", 0.2974, 0.492, 0.823], ["B", 0.8273, 0.9564, 0.7042], ["Y", 0.5321, 0.5587, 0.8208], ["O", 0.8266, 0.1442, 0.6377], ["O", 0.8187, 0.1523, 0.9636], ["O", 0.5039, 0.6135, 0.697], ["O", 0.2271, 0.2323, 0.9249], ["Y", 0.5472, 0.9105, 0.7971], ["O", 0.3594, 0.1363, 0.7464], ["O", 0.2423, 0.8392, 0.8993], ["Y", 0.3514, 0.0094, 0.667], ["Y", 0.015, 0.7614, 0.8662], ["Y", 0.6755, 0.4784, 0.9315], ["O", 0.1819, 0.324, 0.9662], ["O", 0.1781, 0.8851, 0.8284], ["Y", 0.3578, 0.5009, 0.9314], ["Y", 0.9258, 0.8398, 0.9376], ["O", 0.7831, 0.0173, 0.681], ["O", 0.1863, 0.9462, 0.7012], ["B", 0.1544, 0.4112, 0.728], ["O", 0.9138, 0.6518, 0.9093], ["N", 0.1688, 0.8332, 0.6436], ["N", 0.048, 0.0531, 0.9618], ["O", 0.6913, 0.5393, 0.7313], ["O", 0.705, 0.8736, 0.6376], ["O", 0.8655, 0.272, 0.9058], ["O", 0.0376, 0.5726, 0.8486], ["O", 0.4971, 0.3349, 0.6843], ["Y", 0.9974, 0.8393, 0.6714], ["O", 0.56, 0.7135, 0.7845], ["B", 0.0855, 0.1615, 0.6562], ["Y", 0.0179, 0.3748, 0.8689], ["O", 0.0868, 0.1005, 0.7806], ["B", 0.8226, 0.0119, 0.6498], ["B", 0.1207, 0.7466, 0.7711], ["O", 0.7953, 0.3019, 0.7145], ["Y", 0.5651, 0.1974, 0.8573], ["N", 0.7928, 0.2589, 0.8444], ["B", 0.0316, 0.0355, 0.876], ["Y", 0.4032, 0.7884, 0.8812], ["Y", 0.1133, 0.6443, 0.9315], ["B", 0.6719, 0.8694, 0.9343], ["O", 0.2045, 0.5339, 0.9015], ["O", 0.5105, 0.4943, 0.9633], ["O", 0.2702, 0.3774, 0.732], ["Y", 0.3394, 0.9298, 0.7379], ["O", 0.3332, 0.6582, 0.6421], ["Y", 0.9869, 0.1942, 0.931], ["N", 0.4673, 0.9691, 0.9608], ["O", 0.1563, 0.4661, 0.6996], ["O", 0.5112, 0.9838, 0.641], ["Y", 0.5152, 0.5635, 0.7456], ["B", 0.5053, 0.2944, 0.6552], ["Y", 0.6509, 0.1346, 0.9296], ["O", 0.878, 0.0309, 0.7295], ["O", 0.6599, 0.314, 0.9628], ["Y", 0.8319, 0.4745, 0.8174], ["O", 0.4396, 0.406, 0.7821], ["N", 0.6504, 0.3365, 0.6442], ["Y", 0.298, 0.0452, 0.9248], ["N", 0.975, 0.0254, 0.6424], ["O", 0.0786, 0.973, 0.897], ["O", 0.0114, 0.6146, 0.7832], ["O", 0.9379, 0.6057, 0.6915], ["O", 0.9684, 0.9548, 0.8513], ["B", 0.4405, 0.8275, 0.9502], ["Y", 0.324, 0.4006, 0.6781], ["Y", 0.6845, 0.5631, 0.6809], ["O", 0.0144, 0.1546, 0.8803], ["O", 0.5791, 0.0144, 0.8782], ["O", 0.2638, 0.762, 0.7736], ["B", 0.1968, 0.192, 0.9554]]}, "definitions": "The barrier for holes is the channel's valence edge less the insulator's, and that for electrons is the insulator's conduction edge less the channel's. By our own rule, the glass's valence edge passes over one filled level for every 20 anions, which in oxides usually puts it 0.2 to 0.7 eV under the highest, and with nitrogen can put it further. Its conduction edge passes over up to as many empty levels that are spread over fewer than ten atoms.", "run_times": ["r²SCAN and HSE06 on the channel's crystal (8 atoms): 8 s on 16 vCPUs (Intel Xeon).", "melt, quench and vibrations of the glass with PET-MAD, 6 runs (111 atoms): 1,964 to 2,758 s each on 4 vCPUs (AMD EPYC).", "r²SCAN relaxation of the glass in the DFT code, 6 runs (111 atoms): 169 to 713 s each on 16 vCPUs (Intel Xeon).", "levels of the glass in the DFT code, once with HSE06 and twice with dielectric-dependent PBE0, 6 runs (111 atoms): 288 to 372 s each on 16 vCPUs (Intel Xeon).", "melt and quench of the insulator on the channel with PET-MAD, 10 runs (283 atoms): 841 to 4,399 s each on 16 vCPUs (AMD EPYC, Intel Xeon).", "r²SCAN relaxation of the stack in the DFT code, 10 runs (379 atoms): 277 to 618 s each on 16 vCPUs (Intel Xeon)."]}